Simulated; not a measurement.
{"material": "amorphous SiO₂/largely crystalline HfO₂ with an oxide layer of 75% Eu and 25% Pr", "family": "dipole layers between amorphous silica and largely crystalline hafnia", "design": {"dopant": "Eu", "codopant": "Pr", "share": 25}, "added_cations_1e14_per_cm2": {"Eu": 5.44, "Pr": 1.81}, "method": "Learned potentials made this structure. NEP89 quenched the two films, and PET-MAD relaxed them, and then, with every mass set to 25 u, melted the middle of the stack at 5000 K, held it at 3200 K for 4.5 ps, cooled it to 1400 K in 9 ps and then to 100 K, and relaxed it. r²SCAN in VASP at 420 eV (PAW, Γ point, dipole correction) then relaxed it for up to 12 steps, towards 0.12 eV/Å. Atoms tagged 0 stayed where the potentials put them, and those tagged 2 moved as one body. A threshold shift is the vacuum step of a blank, which is the same stack with a layer of HfO₂, less this stack's. The learned potential is poor for open 4f shells, so it melted Y in place of Eu, and only the DFT relaxation tells the two apart. There Eu is trivalent, with its 4f electrons held in the core, so their levels are left out of the gap. The learned potential is poor for open 4f shells, so it melted La in place of Pr, and only the DFT relaxation tells the two apart. There Pr is trivalent, with its 4f electrons held in the core, so their levels are left out of the gap. Our DFT code has no PAW file of Eu, Gd or Yb with 4f in the core, so VASP calculated these cells. The undoped ones are our DFT code's.", "check_against_measurements": "This method missed its check: for six elements, differences between mean shifts were 0.32 V off, where 0.25 was allowed and predicting no change gives 0.44. That supports a large change's direction, and not its size. The other quantities are unchecked. No measured shift was compared for Eu. No measured shift was compared for Pr.", "limits": "There is no silicon channel, gate metal or fixed charge, and the layer was put at the interface by hand. The potentials have no explicit long-range electrostatics. PET-MAD's energies favour large dipoles more than r²SCAN's do, so it probably exaggerates differences between layers. The slab's free faces can set its gap. The melt's height is fixed by an assumed volume for each oxide, which the added thickness mostly repeats.", "note": "This is one small glass. Its step scatters from glass to glass by 0.6 to 1.2 V, depending on the layer, so only the mean of many is a prediction. A state's shares are of its weight inside VASP's PAW spheres, and another division would give other shares.", "caution": "Some of these results are doubtful; see the notes after them.", "zero_of_the_shifts": "The blank only adds HfO₂ to HfO₂, which should shift nothing, yet its vacuum step lies 0.26 ± 0.05 V from that of the stack with no layer, for an unknown cause. So the zero of these shifts is unsure by about that much, and those from the blank were mostly more negative than the measured ones.", "threshold_shift_of_all_cells_V": {"mean": -0.383, "standard_error": 0.066, "cells": 128, "mean_from_the_stack_with_no_layer": -0.118}, "r2SCAN": {"vacuum_step_hafnia_less_silica_eV": 0.205, "slab_gap_eV": 4.072, "highest_filled_state_shares": {"Si": 0.0, "O": 0.95, "Hf": 0.05, "Eu": 0.0, "Pr": 0.0}, "lowest_empty_state_shares": {"Si": 0.18, "O": 0.36, "Hf": 0.06, "Eu": 0.27, "Pr": 0.13}, "threshold_shift_V": -2.118, "largest_force_left_eV_per_angstrom": 0.238, "dopants": {"Eu": {"effective_coordination_number": 5.99, "oxygen_bond_angstrom": 2.34, "share_of_its_oxygens_on_Si": 0.55, "share_of_its_oxygens_on_Hf": 0.55}, "Pr": {"effective_coordination_number": 5.07, "oxygen_bond_angstrom": 2.443, "share_of_its_oxygens_on_Si": 0.42, "share_of_its_oxygens_on_Hf": 0.58}}, "Si_O_Si_bridges": 40, "oxygens_on_one_Si": 16, "O_O_bonds": 0}, "structure_from_the_learned_potentials": {"cell_angstrom": [10.5, 10.5, 29.0], "elements": "Si Si O O O O Si Si O Si Si Si O O Si O O O O O Si Si Si O Si Si O O Si Si O Si O O O O O Si Si O O O O O O O O O O O Si O Si O O O Si O O O Si O O O O O O O O Si Si O O O O O O O O Hf Hf O Hf Hf O O Hf O O Hf Hf O O O Hf O O O O O O O Hf O O Hf Hf Hf Hf O O Hf Hf O O O Hf Hf O O O O O O Hf O O Hf Hf O O O O Hf O O Hf O O O Hf O Hf O Eu O O O Eu O Pr Eu O O O Eu O Eu Eu O Pr O O O", "tags": "01010001011101111101010101100000111011110001101110110101101000011001101012222211222222211221121212121111111222211221222111212212121221111122111111111111111111111111", "positions_angstrom": [[0.085, 1.847, 6.113], [0.942, 8.01, 9.091], [5.733, 1.923, 8.776], [1.711, 2.68, 11.14], [9.48, 2.924, 5.482], [9.494, 8.159, 6.053], [8.336, 3.964, 6.109], [5.495, 1.15, 12.473], [6.788, 7.422, 5.824], [3.284, 3.089, 11.243], [6.805, 2.073, 9.952], [5.566, 8.882, 13.473], [6.843, 3.628, 5.534], [3.34, 6.89, 11.484], [4.874, 7.196, 10.988], [0.764, 9.845, 15.344], [5.679, 5.787, 10.846], [9.925, 7.748, 12.904], [8.656, 5.58, 6.005], [8.876, 3.889, 14.792], [0.212, 9.227, 6.404], [0.461, 3.736, 11.072], [4.4, 2.756, 8.381], [9.958, 3.462, 12.311], [8.275, 7.118, 6.485], [8.822, 6.966, 9.504], [0.79, 8.636, 10.616], [4.267, 8.167, 5.042], [3.259, 9.254, 5.792], [3.869, 7.798, 8.16], [1.657, 8.867, 5.681], [5.261, 3.991, 5.795], [4.823, 10.315, 13.047], [8.244, 5.687, 10.305], [6.981, 9.42, 14.103], [4.216, 2.88, 5.17], [5.706, 8.125, 12.008], [7.414, 7.944, 16.886], [7.074, 5.081, 11.288], [3.736, 3.354, 9.707], [1.594, 2.156, 5.564], [10.28, 0.24, 5.917], [2.362, 7.375, 8.588], [4.751, 7.904, 9.522], [4.253, 2.004, 11.9], [8.092, 7.309, 8.105], [8.332, 1.731, 9.45], [6.545, 0.968, 11.141], [6.944, 3.471, 10.785], [3.715, 9.208, 7.363], [9.516, 2.501, 15.356], [8.732, 8.234, 10.518], [5.203, 6.975, 5.721], [7.429, 5.155, 12.85], [8.313, 3.641, 7.69], [0.436, 5.602, 15.813], [9.911, 8.708, 11.548], [0.012, 2.103, 7.715], [10.384, 6.768, 9.072], [4.516, 6.73, 7.161], [3.172, 1.799, 5.841], [5.078, 5.465, 5.096], [3.427, 1.845, 7.452], [1.07, 5.248, 11.319], [10.138, 3.592, 9.695], [3.462, 0.288, 5.285], [4.916, 3.97, 7.408], [8.171, 9.347, 16.431], [9.553, 10.176, 12.175], [9.313, 2.744, 8.583], [2.441, 5.733, 12.166], [0.502, 9.185, 8.023], [0.622, 2.528, 15.533], [4.311, 4.248, 22.145], [1.834, 2.493, 23.903], [4.643, 5.998, 23.957], [9.893, 2.491, 23.958], [1.834, 5.996, 23.904], [5.795, 2.684, 15.988], [9.604, 9.5, 18.677], [3.2, 9.495, 22.43], [7.083, 9.497, 23.902], [5.788, 7.744, 23.532], [0.537, 4.24, 23.533], [4.311, 0.746, 22.146], [1.783, 7.746, 21.944], [0.536, 7.742, 23.531], [3.081, 7.634, 18.21], [8.128, 2.592, 20.285], [0.539, 0.741, 23.533], [8.451, 9.494, 22.43], [0.43, 0.664, 18.008], [8.283, 7.729, 18.311], [9.563, 0.742, 22.145], [4.647, 2.559, 17.671], [7.033, 7.742, 21.944], [3.251, 9.852, 16.293], [1.834, 9.493, 23.903], [0.482, 9.53, 20.08], [7.085, 5.997, 23.904], [5.586, 4.508, 17.813], [2.963, 9.515, 20.21], [6.883, 4.389, 19.717], [8.098, 6.013, 20.343], [5.679, 2.572, 19.552], [1.627, 7.742, 19.729], [1.614, 4.134, 19.871], [3.2, 5.997, 22.43], [5.786, 0.744, 23.532], [4.642, 9.494, 23.957], [7.081, 2.493, 23.902], [4.093, 5.853, 18.41], [1.836, 0.736, 16.446], [9.894, 5.992, 23.955], [1.783, 4.244, 21.947], [5.641, 6.159, 19.73], [8.45, 2.491, 22.431], [8.451, 5.992, 22.43], [4.64, 2.498, 23.958], [5.811, 9.522, 19.888], [2.863, 2.496, 20.408], [7.839, 6.645, 16.003], [9.561, 4.24, 22.146], [8.331, 4.259, 18.314], [3.2, 2.497, 22.43], [7.033, 0.744, 21.946], [0.369, 2.438, 20.023], [5.786, 4.246, 23.534], [9.39, 2.495, 18.629], [7.031, 4.246, 21.947], [0.549, 5.947, 19.681], [1.783, 0.747, 21.945], [9.562, 7.743, 22.143], [6.916, 7.758, 19.901], [8.334, 9.317, 20.321], [2.997, 5.921, 20.217], [6.748, 0.836, 19.801], [3.305, 5.643, 16.371], [4.312, 7.746, 22.143], [9.893, 9.492, 23.957], [1.733, 0.804, 19.856], [8.365, 0.692, 18.646], [1.866, 4.179, 16.466], [5.743, 0.733, 17.737], [10.078, 5.514, 13.698], [4.641, 7.978, 14.419], [1.822, 6.107, 13.588], [5.91, 7.987, 17.493], [6.907, 0.814, 15.785], [0.486, 3.92, 17.961], [6.63, 4.661, 15.286], [8.554, 1.687, 12.37], [8.664, 2.123, 16.665], [3.01, 4.082, 18.326], [3.392, 4.401, 12.176], [9.794, 5.959, 17.854], [9.036, 1.205, 14.419], [9.377, 9.416, 14.422], [4.263, 9.561, 18.289], [3.035, 1.003, 18.278], [2.593, 7.768, 15.502], [3.021, 2.5, 16.217], [0.371, 7.992, 18.032], [6.553, 1.819, 13.495]]}, "structure_after_r2SCAN": {"cell_angstrom": [10.5, 10.5, 29.0], "elements": "Si Si O O O O Si Si O Si Si Si O O Si O O O O O Si Si Si O Si Si O O Si Si O Si O O O O O Si Si O O O O O O O O O O O Si O Si O O O Si O O O Si O O O O O O O O Si Si O O O O O O O O Hf Hf O Hf Hf O O Hf O O Hf Hf O O O Hf O O O O O O O Hf O O Hf Hf Hf Hf O O Hf Hf O O O Hf Hf O O O O O O Hf O O Hf Hf O O O O Hf O O Hf O O O Hf O Hf O Eu O O O Eu O Pr Eu O O O Eu O Eu Eu O Pr O O O", "tags": "01010001011101111101010101100000111011110001101110110101101000011001101012222211222222211221121212121111111222211221222111212212121221111122111111111111111111111111", "positions_angstrom": [[0.085, 1.847, 6.113], [0.944, 7.987, 9.062], [5.733, 1.923, 8.776], [1.741, 2.652, 11.16], [9.48, 2.924, 5.482], [9.494, 8.159, 6.053], [8.336, 3.964, 6.109], [5.552, 1.066, 12.398], [6.788, 7.422, 5.824], [3.318, 3.061, 11.263], [6.83, 2.017, 9.914], [5.611, 8.775, 13.396], [6.843, 3.628, 5.534], [3.439, 6.872, 11.435], [4.962, 7.149, 10.928], [0.979, 9.742, 15.158], [5.727, 5.717, 10.756], [9.942, 7.747, 12.774], [8.656, 5.58, 6.005], [8.9, 3.793, 14.779], [0.212, 9.227, 6.404], [0.549, 3.778, 11.039], [4.4, 2.756, 8.381], [10.066, 3.621, 12.315], [8.275, 7.118, 6.485], [8.843, 6.934, 9.476], [0.834, 8.61, 10.569], [4.267, 8.167, 5.042], [3.259, 9.254, 5.792], [3.869, 7.798, 8.16], [1.657, 8.867, 5.681], [5.261, 3.991, 5.795], [4.891, 10.212, 12.93], [8.289, 5.649, 10.277], [6.981, 9.282, 14.133], [4.216, 2.88, 5.17], [5.849, 8.046, 11.926], [7.665, 7.871, 16.611], [7.115, 5.026, 11.244], [3.746, 3.338, 9.714], [1.594, 2.156, 5.564], [10.28, 0.24, 5.917], [2.362, 7.375, 8.588], [4.794, 7.894, 9.484], [4.312, 1.976, 11.892], [8.092, 7.309, 8.105], [8.347, 1.678, 9.384], [6.561, 0.882, 11.05], [7.021, 3.405, 10.763], [3.715, 9.208, 7.363], [9.656, 2.426, 15.234], [8.759, 8.233, 10.433], [5.203, 6.975, 5.721], [7.445, 5.089, 12.808], [8.313, 3.641, 7.69], [0.62, 5.514, 15.734], [9.937, 8.72, 11.447], [0.012, 2.103, 7.715], [10.394, 6.739, 9.007], [4.516, 6.73, 7.161], [3.172, 1.799, 5.841], [5.078, 5.465, 5.096], [3.427, 1.845, 7.452], [1.252, 5.252, 11.069], [10.131, 3.539, 9.728], [3.462, 0.288, 5.285], [4.916, 3.97, 7.408], [8.475, 9.296, 16.333], [9.614, 10.207, 12.012], [9.313, 2.744, 8.583], [2.49, 5.736, 12.078], [0.502, 9.185, 8.023], [0.764, 2.503, 15.324], [4.5, 4.107, 21.923], [2.023, 2.351, 23.68], [4.832, 5.856, 23.734], [10.082, 2.349, 23.735], [2.024, 5.854, 23.681], [5.874, 2.574, 15.838], [9.79, 9.371, 18.469], [3.39, 9.353, 22.208], [7.272, 9.355, 23.679], [5.978, 7.602, 23.309], [0.726, 4.099, 23.31], [4.5, 0.604, 21.924], [1.972, 7.604, 21.722], [0.725, 7.6, 23.309], [3.235, 7.464, 17.974], [8.292, 2.478, 20.089], [0.728, 0.6, 23.31], [8.64, 9.352, 22.207], [0.621, 0.522, 17.815], [8.433, 7.591, 18.075], [9.752, 0.601, 21.922], [4.776, 2.443, 17.521], [7.223, 7.6, 21.722], [3.426, 9.751, 16.072], [2.023, 9.352, 23.68], [0.69, 9.404, 19.867], [7.274, 5.855, 23.682], [5.74, 4.399, 17.613], [3.162, 9.362, 20.002], [7.058, 4.272, 19.512], [8.311, 5.863, 20.106], [5.846, 2.502, 19.375], [1.814, 7.63, 19.532], [1.798, 3.963, 19.68], [3.389, 5.856, 22.208], [5.975, 0.602, 23.31], [4.832, 9.353, 23.734], [7.27, 2.352, 23.679], [4.244, 5.714, 18.221], [2.04, 0.622, 16.258], [10.083, 5.85, 23.732], [1.972, 4.103, 21.724], [5.851, 6.086, 19.447], [8.639, 2.35, 22.208], [8.64, 5.851, 22.207], [4.83, 2.356, 23.736], [6.08, 9.388, 19.657], [3.055, 2.354, 20.183], [8.179, 6.624, 15.67], [9.75, 4.098, 21.924], [8.452, 4.07, 18.089], [3.39, 2.355, 22.207], [7.222, 0.602, 21.723], [0.555, 2.274, 19.848], [5.975, 4.104, 23.311], [9.572, 2.346, 18.466], [7.22, 4.104, 21.724], [0.793, 5.809, 19.512], [1.972, 0.605, 21.723], [9.751, 7.602, 21.92], [7.148, 7.632, 19.715], [8.596, 9.097, 20.119], [3.223, 5.772, 20.018], [6.908, 0.759, 19.611], [3.489, 5.471, 16.16], [4.501, 7.605, 21.921], [10.082, 9.35, 23.734], [1.911, 0.654, 19.647], [8.557, 0.551, 18.544], [2.022, 4.044, 16.292], [5.92, 0.67, 17.626], [9.969, 5.579, 13.751], [4.617, 7.837, 14.222], [1.794, 6.148, 13.45], [6.119, 7.909, 17.064], [7.029, 0.699, 15.629], [0.657, 3.745, 17.803], [6.707, 4.598, 15.269], [8.654, 1.764, 12.226], [8.886, 1.918, 16.543], [3.173, 3.947, 18.124], [3.426, 4.383, 12.189], [9.94, 5.812, 17.749], [9.194, 1.18, 14.242], [9.549, 9.399, 14.3], [4.467, 9.399, 18.065], [3.21, 0.882, 18.071], [2.664, 7.617, 15.406], [3.168, 2.377, 16.025], [0.565, 7.87, 17.852], [6.65, 1.709, 13.391]]}, "notes_on_the_results": {"known_limit": "Where our DFT code holds a lanthanide's 4f shell in the core, it uses pslibrary's PAW files with an added f projector. That projector was set by agreement with VASP, so a repeat in VASP isn't wholly independent. "}, "run_times": ["melt and quench of 2 cells with the learned potential PET-MAD, 64 runs (164 atoms): 2,054 to 5,279 s each on 4 vCPUs (AMD EPYC, Intel Xeon).", "r²SCAN relaxation in VASP, 128 runs (164 atoms): 1,186 to 5,922 s each on 16 vCPUs (AMD EPYC, Intel Xeon).", "HSE06 single point in VASP, 4 runs (164 atoms): 1,214 to 2,394 s each on 16 vCPUs (AMD EPYC)."]}